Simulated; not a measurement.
{"formula": "AgNi(CO3)2", "space_group": "C2/c", "property": "band gap", "method": {"name": "HSE06, without phonons or spin–orbit coupling", "program": "dft", "known_error": "In our tests on 44 magnetic insulators of 3d metals, HSE06 missed the measured gap, mostly an edge of absorption, by 0.7 eV on average, and was usually too wide."}, "notes": ["Whether the gap is direct is judged in the zone of the magnetic cell, which is twice as large as the crystal's primitive cell and folds its bands.", "HSE06 can hold up moments and open a false gap in a compound that is really a metal, as many with one d electron or a mixed valence are.", "The remaining notes are on the crystal's structure and ground state.", "r²SCAN+U can choose the wrong magnetic order, or give one to a crystal that really has none."], "values": {"band_gap_eV": 1.76, "gap_type": "indirect", "least_direct_gap_eV": 1.83, "sizes_of_the_largest_moments_within_atomic_spheres_μB": {"Ni": 1.75, "Ag": 0.48}}, "structure": {"cell": {"a": 7.752, "b": 9.583, "c": 5.886, "beta": 105.93}, "sites": [["Ag", "4e", 0, 0.1214, 0.25], ["Ni", "4e", 0, 0.5891, 0.25], ["C", "8f", 0.2448, 0.1501, 0.7518], ["O", "8f", 0.1181, 0.4148, 0.1156], ["O", "8f", 0.1285, 0.0758, 0.6067], ["O", "8f", 0.2259, 0.2824, 0.7582]], "relaxed_in": "r²SCAN+U (U = 2.4 eV on Ni)", "starting_structure": "a calculated one from the Alexandria database"}, "ground_state": {"method": "r²SCAN+U", "program": "dft", "energy_above_hull_meV_per_atom": 82, "band_gap_eV": 0.49, "magnetic_order": "antiferromagnetic"}, "run_times": {"this_property": ["HSE06 single point with band energies (40 atoms, 20 k-points, bands at 10 k-points, spin-polarised): 2.9 min on 16 vCPUs (AMD EPYC)."]}}